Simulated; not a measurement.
{"formula": "AlAs", "space_group": "F-43m", "property": "quasiparticle band gap", "method": {"name": "G₀W₀ from r²SCAN, without phonons or spin–orbit coupling, but for the values that name the coupling", "program": "dft", "known_error": "In our tests on 44 semiconductors without heavy atoms, none an oxide, G₀W₀ from r²SCAN missed the measured band gap by 0.15 eV on average, and was more often too wide."}, "notes": ["For the gap with spin–orbit coupling, each band edge is moved as the coupling moves it in r²SCAN.", "The DFT code gives the quasiparticle levels, and our own scripts extrapolate them in plane waves and k-points and interpolate them onto a denser mesh of k-points."], "structure": {"cell": {"a": 5.678}, "sites": [["Al", "4a", 0, 0, 0], ["As", "4c", 0.25, 0.25, 0.25]], "relaxed_in": "r²SCAN", "starting_structure": "a measured one from the Crystallography Open Database"}, "values": {"band_gap_eV": 2.52, "gap_type": "indirect", "valence_top_at": "Γ", "conduction_bottom_at": "X", "least_direct_gap_eV": 3.22, "least_direct_gap_at": "Γ", "numerical_error_eV": 0.09, "quasiparticle_weight_at_valence_top": 0.78, "quasiparticle_weight_at_conduction_bottom": 0.8, "gap_between_the_same_states_in_r²SCAN_eV": 1.82, "gap_between_the_same_states_with_bare_exchange_eV": 7.0, "band_gap_with_spin_orbit_eV": 2.42, "least_direct_gap_with_spin_orbit_eV": 3.12}, "measured": ["The measured band gap is 2.23 eV, at 4 K, taken here to be of the form with space group F-43m (quoted by Camargo-Martínez and Baquero, arXiv:1206.3780, 2012).", "The measured least direct gap is 3.02 eV, at room temperature (quoted by Perner et al., arXiv:2301.08293, 2023).", "A measured gap includes the effects of vibrations and of spin–orbit coupling, which usually narrow it, and an optical one is lower again by the exciton's binding. Where the gap is indirect, a value that isn't said to be direct or indirect may be the lowest direct gap.", "Measured: band gap 2.23 eV (4 K).", "Measured: band gap 2.15 eV (zincblende, 298 K).", "Measured: band gap 2.23 eV (zincblende, 0 K).", "Measured: smallest direct gap 3.0 eV (zincblende).", "Measured: smallest direct gap 3.02 eV (zincblende, 300 K).", "Measured: smallest direct gap 3.03 eV (zincblende, 300 K, excitonic gap, high impurity content, photoluminescence)."], "ground_state": {"method": "r²SCAN", "program": "dft", "energy_above_hull_meV_per_atom": 0, "band_gap_eV": 1.81, "magnetic_order": "none"}, "notes_on_the_results": {"notes": ["On 128 k-points, with the screening and the empty bands cut off at 100 eV, G₀W₀'s gap is an unconverged 2.21 eV. Extrapolating the mesh, from 64 and 128 points, changes that by +0.08 eV. Extrapolating the basis, by runs with harder PAW files and cutoffs of up to 600 eV on a coarser mesh, changes it by +0.23 eV. The numerical error is about ±0.09 eV, mostly from the k-mesh."]}, "run_times": {"this_property": ["G₀W₀@r²SCAN quasiparticle energies with their ground state, 6 runs (2 atoms): from 2 s (2×2×2 k-mesh, 113 bands, 100 eV screening cutoff) to 1.7 min (2×2×2 k-mesh, 1,541 bands, 600 eV screening cutoff) on 4 vCPUs (Intel Xeon), summing to 3.3 min.", "r²SCAN single point with band energies (2 atoms, 6×6×6 k-mesh, bands at 9 k-points): 1 s on 4 vCPUs (Intel Xeon).", "r²SCAN+SOC single point with band energies (2 atoms, 6×6×6 k-mesh, with a search for the band edges): 5 s on 4 vCPUs (Intel Xeon).", "Together these used 14 vCPU-minutes."]}}